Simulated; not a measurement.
{"formula": "Zr2SbP", "space_group": "P6_3/mmc", "property": "electron–phonon coupling and superconductivity", "method": {"name": "Harmonic phonons and their coupling to the electrons by linear response in PBEsol, with spin–orbit coupling, and then the isotropic Eliashberg equations, with an assumed μ* of 0.13, the conventional value (arXiv:cond-mat/9604124), which we take at the phonons' root mean square energy", "program": "dft", "known_error": "In our tests on 11 heavy superconductors it gave 0.4 to 3.4 times the measured transition temperatures, and typically 0.8 times."}, "notes": ["The mesh of phonons stands for a supercell 11 Å wide. The electrons' smearing of 0.4 eV, with which the phonons were calculated, can hide a weak charge-density wave. For the sums over the Fermi surface, the phonons and their coupling were interpolated onto a much denser mesh.", "A transition temperature of zero means that none was found down to 0.1 K.", "It's in PBEsol since the DFT code's linear response in r²SCAN doesn't take spin–orbit coupling."], "caution": "Some of these results are doubtful; see the notes after them.", "values": {"electron_phonon_coupling_lambda": 0.13, "lambda_by_the_element_that_moves": {"Zr": 0.08, "Sb": 0.04, "P": 0.02}, "three_lowest_branches_share_of_lambda_percent": 17, "most_strongly_coupled_share_of_the_zone_that_gives_half_of_lambda_percent": 29, "superconducting_temperature_K": 0.0, "superconducting_temperature_at_other_mu_star_K": {"0.10": 0, "0.16": 0}, "superconducting_temperature_anisotropic_K": 0.0, "sommerfeld_coefficient_with_phonon_enhancement_mJ_per_K2_per_mol_of_formula_units": 2.7, "states_of_both_spins_at_fermi_level_per_eV_per_atom": 0.26, "plasma_energy_eV": 2.3, "root_mean_square_fermi_speed_1e6_m_per_s": 0.41, "coupling_weighted_logarithmic_mean_phonon_energy_meV": 19, "coupling_weighted_root_mean_square_phonon_energy_meV": 25, "lambda_times_mean_square_phonon_energy_meV2": 82, "phonon_energy_below_which_half_of_lambda_lies_meV": 21, "highest_phonon_energy_meV": 48}, "structure": {"cell": {"a": 3.843, "c": 13.328}, "sites": [["Zr", "4f", "1/3", "2/3", 0.6029], ["Sb", "2c", "1/3", "2/3", 0.25], ["P", "2a", 0, 0, 0]], "relaxed_in": "r²SCAN", "starting_structure": "a calculated one from the Materials Project"}, "ground_state": {"method": "r²SCAN", "program": "dft", "energy_above_hull_meV_per_atom": 0, "magnetic_order": "none"}, "notes_on_the_results": {"notes": ["The values aren't for the structure given, but for the one to which it relaxes again in PBEsol without spin–orbit coupling, where its volume is 3.3% smaller.", "With an eighth of the points on the mesh for the Fermi surface, λ comes out 4% higher. The density of states on the mesh for the Fermi surface is 4% below the converged one, so λ is probably about as much too low. The figure that is given for the states at the Fermi level is the converged one, and not the mesh's. The phonons' own mesh wasn't refined. The phonons were calculated directly at none of the wavevectors that would double the primitive cell, so an instability there could be missed."]}, "run_times": {"this_property": ["PBEsol single point, 2 runs (8 atoms): 6 s (72 k-points) and 10 s (676 k-points) on 4 vCPUs (AMD EPYC).", "PBEsol relaxation (8 atoms, 300 k-points, 5 steps): 11 s on 4 vCPUs (AMD EPYC).", "PBEsol+SOC DFPT electron–phonon coupling with its ground state, Boltzmann resistivity and Eliashberg equations (8 atoms, 243 k-points, 9-point q-mesh, 4,608-point fine k- and q-mesh): 92 min on 60 vCPUs (Intel Xeon).", "Together these used 92 vCPU-hours."]}}